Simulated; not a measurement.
{"formula": "HfCo2SiC", "space_group": "Cmcm", "property": "plasma frequency and Fermi velocity", "method": {"name": "r²SCAN", "program": "The DFT code and BoltzTraP2 26.3.1", "known_error": "In our tests on 28 metals, its plasma frequencies missed the measured ones by 13% in the median and were mostly too high, most of all in the magnets Fe and FeSn, at 1.7 and 2.6 times the measured."}, "notes": ["BoltzTraP2 interpolated the bands from 2680 irreducible k-points. The sums over the Fermi surface are at 300 K, without spin–orbit coupling. The plasma frequency is Drude's, unscreened. All electrons are taken to have one mean free path λ, which isn't calculated. Correlations that make electrons heavier are left out.", "These are the figures of the magnetic order that is given, and can change much with that order.", "The remaining notes are on the crystal's structure and ground state.", "r²SCAN puts the magnetic metals Cr, Fe and Co too low in energy beside many of their compounds, so one that has been made can seem unstable, most of all where that element is among its competing phases.", "r²SCAN can give a metal moments that are too large, or that the real one lacks, and can choose the wrong order."], "structure": {"cell": {"a": 3.444, "b": 10.527, "c": 6.526}, "sites": [["Hf", "4c", 0, 0.4615, 0.25], ["Co", "8f", 0, 0.165, 0.0569], ["Si", "4c", 0, 0.7358, 0.25], ["C", "4a", 0, 0, 0]], "relaxed_in": "r²SCAN", "starting_structure": "a guess, made by putting other elements into a structure that a learned potential had relaxed, and scaling its cell"}, "values": {"plasma_frequency_eV": 1.8, "rms_fermi_velocity_1e5_m_per_s": 2.16, "resistivity_times_mean_free_path_1e-16_ohm_m2": 35.5, "lowest_plasma_frequency_eV": 1.49, "highest_plasma_frequency_eV": 2.0, "resistivity_times_mean_free_path_along_best_axis_1e-16_ohm_m2": 29.3, "resistivity_times_mean_free_path_along_worst_axis_1e-16_ohm_m2": 53.8}, "ground_state": {"method": "r²SCAN", "program": "dft", "energy_above_hull_meV_per_atom": 127, "magnetic_order": "antiferromagnetic"}, "notes_on_the_results": {"notes": ["The plasma frequency is 2.00 eV along a, 1.88 along c and 1.49 along b, with a root mean square of 1.80. On their own k-mesh, these sums have 0.32 states per eV and atom at the Fermi level.", "The resistivity times λ is 29.3 × 10⁻¹⁶ Ω m² along a, 31.4 along c and 53.8 along b, with a harmonic mean of 35.5."]}, "run_times": {"this_property": ["r²SCAN single point with band energies, 17 runs (20 atoms, 384 k-points, spin-polarised): from 88 s (bands at 66 k-points) to 4.7 min (bands at 347 k-points) on 16 vCPUs (Intel Xeon), summing to 46 min.", "BoltzTraP2, band interpolation and Boltzmann transport, 5 runs (20 atoms, 16 bands): from 4 s (66 irreducible k-points) to 43 s (2,680 irreducible k-points) on 4 vCPUs (AMD EPYC), summing to 65 s.", "Together these used 12 vCPU-hours."]}}